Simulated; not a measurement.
{"formula": "Ag2In2TeS3", "space_group": "C2", "property": "band gap", "method": {"name": "HSE06, without phonons or spin–orbit coupling, but for the values that name the coupling", "program": "dft", "known_error": "In our tests on 80 compounds of Cu or Ag, HSE06 missed the measured gap by 0.35 eV on average, and was usually too narrow."}, "notes": ["The change that spin–orbit coupling makes to the gap is from HSE06 made self-consistent with it."], "values": {"band_gap_eV": 1.32, "gap_type": "direct", "valence_top_at": "Γ", "conduction_bottom_at": "Γ", "least_direct_gap_eV": 1.32, "band_gap_with_spin_orbit_eV": 1.27, "least_direct_gap_with_spin_orbit_eV": 1.27}, "structure": {"cell": {"a": 13.008, "b": 5.934, "c": 6.09, "beta": 116.73}, "sites": [["Ag", "4c", 0.1423, 0, 0.8636], ["In", "4c", 0.1276, 0.4637, 0.3884], ["Te", "2a", 0, 0.7439, 0], ["S", "2b", 0, 0.2299, 0.5], ["S", "4c", 0.2489, 0.2187, 0.2668]], "relaxed_in": "r²SCAN+rVV10", "starting_structure": "a calculated one, made by putting other elements into a structure from the Materials Project or the Crystallography Open Database and relaxing it with the learned potential PET-OMat"}, "ground_state": {"method": "r²SCAN+rVV10", "program": "dft", "energy_above_hull_meV_per_atom": 43, "band_gap_eV": 0.73, "band_gap_with_spin_orbit_eV": 0.71, "magnetic_order": "none"}, "run_times": {"this_property": ["HSE06 single point with band energies (8 atoms, 75 k-points, bands at 2 k-points): 83 s on 16 vCPUs (AMD EPYC).", "HSE06 single point (8 atoms, 16 k-points): 24 s on 16 vCPUs (AMD EPYC).", "HSE06+SOC single point (8 atoms, 16 k-points): 1.7 min on 16 vCPUs (Intel Xeon).", "Together these used 55 vCPU-minutes."]}}